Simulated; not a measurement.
{"formula": "Fe2Zn", "space_group": "I4/mmm", "property": "magnetocrystalline anisotropy and orbital moments", "method": {"name": "r²SCAN with spin–orbit coupling, in the projected form, by second variation, summed by tetrahedra", "program": "dft", "known_error": "On 20 ferromagnetic metals in our tests, given their measured structures and orders, it had the measured easy direction for 16 and the anisotropy constant within a factor of two for 10, but another order can reverse its sign. r²SCAN has no unique form for spins that can tilt. On 60 random magnets with small cells, in the DFT code but with smearing, older PAW data and coarser k-meshes, the spin–orbit part in its multicollinear form, which we trust less, differed from the projected form's by a median of 21%, and had the other sign for 6. In the projected form, second variation came within 10% of self-consistent runs for 56 of the 58 of those that had both."}, "notes": ["These values belong to the calculated collinear order, which may well not be the real one, and another order would have others.", "The anisotropy field is 2K/M, the magnetic hardness is √(K/μ₀M²), and the bound on the energy product is for a coercivity as large as that field.", "The anisotropy is for 0 K, and includes the dipolar energy. We haven't tested the orbital moments against measurements.", "The remaining notes are on the crystal's structure and ground state.", "r²SCAN puts the magnetic metals Cr, Fe and Co too low in energy beside many of their compounds, so one that has been made can seem unstable, most of all where that element is among its competing phases.", "r²SCAN can give a metal moments that are too large, or that the real one lacks, and can choose the wrong order."], "caution": "The crystal's structure or ground state is in some doubt; see the notes after the results.", "values": {"anisotropy_constant_MJ_per_m3": 1.96, "anisotropy_energy_meV_per_magnetic_atom": 0.23, "easy_axis": "c", "direction_is_clear_of_the_k_point_error": true, "anisotropy_field_T": 3.1, "magnetic_hardness_parameter": 0.97, "bound_on_the_energy_product_kJ_per_m3": 520, "spin_magnetisation_T": 1.62, "orbital_moments_μB": {"spins along c": {"Fe": 0.056, "Zn": -0.002}, "spins along a": {"Fe": 0.053, "Zn": -0.002}}}, "structure": {"cell": {"a": 2.981, "c": 8.345}, "sites": [["Fe", "4e", 0, 0, 0.3234], ["Zn", "2a", 0, 0, 0]], "relaxed_in": "r²SCAN", "starting_structure": "a calculated one from the Alexandria database"}, "ground_state": {"method": "r²SCAN", "program": "dft", "energy_above_hull_meV_per_atom": 61, "magnetic_order": "ferromagnetic"}, "notes_on_the_results": {"notes": ["Spin–orbit coupling is added to the collinear state by second variation. In r²SCAN the spin moments within atomic spheres are Fe 2.74, Zn −0.09 μB.", "The easy axis is c. Spins at right angles to it, along a, cost 0.227 meV per magnetic atom more, so K = 1.96 MJ/m³, to within about 0.06 from the k-points and how they are summed.", "In meV per magnetic atom, the energy along a less that along c is made of +0.262 from spin–orbit coupling in second variation with smearing, −0.005 from removing the smearing and −0.030 from the dipolar fields between the atoms (without a sample's shape). Half the change in each element's spin–orbit energy is Fe +0.246, Zn +0.014. That splits what two elements cause together equally between them, and would add up to the first part if second order were exact.", "Orbital moments are means over a site's atoms, projected on orthogonalised (Löwdin) atomic orbitals, in second variation, and positive where parallel to the atom's spin.", "The dipolar part is summed over the spin density of the run without spin–orbit coupling. It leaves out each atom's field on itself, taking an atom to be all the points that lie nearest to it. With touching spheres as the atoms, it would be −0.029 meV per magnetic atom, in place of −0.030.", "In its projected form, r²SCAN sees the spin density only along the direction that is being tested, so a tilt of the spins away from that direction has no exchange field.", "The finest k-mesh has 9,000 points. The directions' energies are summed on it by tetrahedra, which have no smearing but converge more slowly with the k-mesh. The density, the spin and orbital moments and the elements' shares have a Gaussian smearing of 0.1 eV. The PAW data and the cutoff, of 561 eV, are the defaults of the DFT code.", "The remaining notes are on the crystal's structure and ground state.", "Another structure of this formula, one from Alexandria in space group P-3m1, lies 14 meV per atom below the crystal."]}, "run_times": {"this_property": ["r²SCAN single point (3 atoms, 1,125 k-points, spin-polarised): 10 s on 4 vCPUs (Intel Xeon).", "NumPy and SciPy, dipolar sum over the spin density: 1 s on 4 vCPUs (Intel Xeon).", "r²SCAN single point with force-theorem magnetic anisotropy, continued from the converged state (3 atoms, 1,125 k-points, 9,000-point k-mesh for the non-self-consistent bands, spin-polarised): 62 s on 4 vCPUs (Intel Xeon).", "Together these used 4.9 vCPU-minutes."]}}